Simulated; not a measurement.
{"formula": "Ba2ZnP2", "space_group": "Cmc2_1", "property": "spin–orbit splittings at the band edges", "method": {"name": "r²SCAN with spin–orbit coupling", "program": "dft", "known_error": "In our tests on 11 semiconductors with no atom heavier than tellurium, r²SCAN's split-off energies were typically 5% under the measured ones (in Carrier and Wei, arXiv:cond-mat/0403409), while its gaps are usually too narrow, and its spin splittings have had only one test against measurement (Sakano et al., arXiv:1205.3005)."}, "notes": ["The bands, and so the gap, were made self-consistent with spin–orbit coupling, with no atom moved.", "Coordinates of k are in the reciprocal axes of the conventional cell."], "caution": "The crystal's structure or ground state is in some doubt; see the notes after the results.", "structure": {"cell": {"a": 4.266, "b": 17.926, "c": 7.732}, "sites": [["Ba", "4a", 0, 0.0306, 0], ["Ba", "4a", 0, 0.2094, 0.3133], ["Zn", "4a", 0, 0.3827, 0.0971], ["P", "4a", 0, 0.1599, 0.7154], ["P", "4a", 0, 0.4253, 0.8046]], "relaxed_in": "r²SCAN+rVV10", "starting_structure": "a calculated one from the Open Quantum Materials Database"}, "values": {"r²SCAN_gap_without_the_coupling_eV": 0.3, "r²SCAN_gap_with_the_coupling_eV": 0.29, "valence_top_at": "Γ", "conduction_bottom_at": "near k = (0.44, 0.97, 0)", "valence_spin_splitting_meV": 0, "valence_spin_splitting_coefficient_α_eV_Å": "under 0.05", "conduction_spin_splitting_meV": 20}, "ground_state": {"method": "r²SCAN+rVV10", "program": "dft", "energy_above_hull_meV_per_atom": 31, "magnetic_order": "none"}, "notes_on_the_results": {"notes": ["Without the coupling, neither edge is a threefold level that lies clear of the other bands, so no split-off energy is given.", "Spins at the valence edge: the band's two branches lie within 1 meV of each other. Near Γ they have no splitting that is linear in k, or one with a coefficient under 0.05 eV Å. The fit gives about 0.012, which is too small to be resolved here.", "Spins at the conduction edge: the band's two branches lie 20 meV apart. The edge lies 0.185 Å⁻¹ from the zone-boundary point k = (0.5, 0.5, 0), where time reversal makes them meet, and 43 meV lower than the band there. That is more than the splitting, so the edge has been moved by something else, and no linear coefficient describes it. Close to that point the band's branches part by 2αk, with α of 0.10 eV Å along [1 3 0] and next to nothing across it, which doesn't count as the edge's.", "The remaining notes are on the crystal's structure and ground state.", "The crystal lies 31 meV per atom above another structure of this formula, one built by analogy with a form of Ba₂ZnAs₂, in space group Ibam.", "In r²SCAN+rVV10, a gap as narrow as this crystal's is often half the real one, or less."]}, "run_times": {"this_property": ["r²SCAN single point, 2 runs (10 atoms): 12 s (36 k-points) and 17 s (160 k-points) on 4 vCPUs (AMD EPYC).", "r²SCAN single point with band energies (10 atoms, 80 k-points, bands at 96 k-points): 14 s on 16 vCPUs (AMD EPYC).", "r²SCAN single point with band energies, 2 runs (10 atoms, 80 k-points): 14 s (bands at 10 k-points) and 18 s (bands at 17 k-points) on 4 vCPUs (AMD EPYC).", "r²SCAN+SOC single point with band energies (10 atoms, 60 k-points, with a search for the band edges over many further k-points): 38 s on 16 vCPUs (AMD EPYC).", "Together these used 18 vCPU-minutes."]}}